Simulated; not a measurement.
{"formula": "Al2SeS2", "space_group": "I4_1md", "property": "surface energy and band edges", "of": {"face": "(1 0 1)", "terminations": ["half a plane of Al, with Se at 0.79 Å beneath it as cut", "half a plane of Al, with 3 S at 1.46 Å beneath it as cut"]}, "method": {"name": "r²SCAN+rVV10 on a slab, with HSE06 for the band edges that are marked so", "program": "dft", "known_error": "We haven't tested such a face's values against measurement."}, "notes": ["The surface stress is rough: in our test on one face of a metal, it went from 0.8 to 1.9 N/m with the mesh and the thickness.", "The cut leaves half of one plane on each side, and a face that ends in a whole plane can have very different values.", "The cut breaks 3.6 Al–S (2.27 to 2.30 Å) and 1.2 Al–Se (2.34 Å) bonds per nm², for the two new faces together.", "The slab's two sides differ, so its energy and stress are their means, and any pair of numbers is in the order of the terminations.", "The slab is bare and stoichiometric. A learned potential (PET-OMat) chose its cut and starting positions, from which r²SCAN+rVV10 relaxed it, with its middle held. A reconstruction may have been missed.", "The remaining notes are on the crystal's structure and ground state.", "The gap in r²SCAN+rVV10 is typically 20 to 30% too narrow, by our tests."], "caution": "Some of these results are doubtful; see the notes after them.", "values": {"mean_surface_energy_J_per_m2": 0.71, "ionisation_energy_eV": null, "electron_affinity_eV": null, "mean_tensile_surface_stress_averaged_over_directions_N_per_m": -0.4, "outer_atoms_move_out_from_slab_middle_A": [{"Al": -1.86}, {"Al": -0.83}]}, "structure": {"cell": {"a": 6.825, "c": 10.322}, "sites": [["Al", "8b", 0, 0.2252, 0], ["Se", "4a", 0, 0, 0.6149], ["S", "8b", 0, 0.253, 0.219]], "relaxed_in": "r²SCAN+rVV10", "starting_structure": "a calculated one, made by putting other elements into a structure from the Materials Project or the Crystallography Open Database and relaxing it with the learned potential PET-OMat", "slab": {"atoms": 80, "thickness_A": 22.8, "surface_cell": {"a": 7.07, "b": 11.96, "gamma": 92.3}}}, "ground_state": {"method": "r²SCAN+rVV10", "program": "dft", "energy_above_hull_meV_per_atom": 20, "magnetic_order": "none"}, "notes_on_the_results": {"notes": ["Once relaxed, the slab seems to have an electric field inside, which tilts its levels from one face to the other. So its levels are unreliable, and aren't given as values.", "Relaxing forms new Al–S bonds of 2.31 Å in place of severed ones.", "It moves Al atoms by up to 2.2 Å, so the values are of a face that has rearranged, and may no longer end as it was cut.", "The slab has next to no gap, because its faces have states of their own or charge passes between them. Moments or a larger reconstruction could open a gap and lower the energy."]}, "run_times": {"this_property": ["The learned potential PET-OMat, first guess at the structure, which DFT may not use (10 atoms): 10 s on 4 vCPUs (AMD EPYC).", "The learned potential PET-OMat, screening and relaxations of candidate slabs, 4 runs (at most 128 atoms): from 83 s (1 face) to 13 min (12 faces) on 16 vCPUs (AMD EPYC), summing to 20 min.", "r²SCAN+rVV10 relaxation in a fixed cell, 7 runs (cell with vacuum): from 21 s (30 atoms, 9 k-points, 5 steps) to 3.9 min (80 atoms, 24 k-points, 6 steps) on 16 vCPUs (AMD EPYC), summing to 9.2 min.", "r²SCAN+rVV10 single point, 11 runs: from 12 s (40 atoms, 4 k-points, cell with vacuum) to 3.7 min (80 atoms, 40 k-points, cell with vacuum) on 16 vCPUs (AMD EPYC), summing to 13 min.", "r²SCAN+rVV10 single point, 4 runs: from 13 s (10 atoms, 45 k-points) to 24 s (30 atoms, 4 k-points, cell with vacuum) on 4 vCPUs, summing to 69 s.", "r²SCAN+rVV10 single point with band energies, 3 runs (cell with vacuum): from 48 s (50 atoms, 9 k-points, bands at 20 k-points) to 3.9 min (80 atoms, 40 k-points, bands at 17 k-points) on 16 vCPUs (AMD EPYC), summing to 5.7 min.", "r²SCAN+rVV10 single point with band energies (10 atoms, 3×3×3 k-mesh, bands at 1 k-point): 6 s on 4 vCPUs (AMD EPYC).", "HSE06 single point with band energies (10 atoms, 3×3×3 k-mesh, bands at 2 k-points): 11 s on 16 vCPUs (AMD EPYC).", "HSE06 single point, 3 runs (cell with vacuum): from 27 s (30 atoms, 4 k-points) to 3.5 min (60 atoms, 6 k-points) on 16 vCPUs (AMD EPYC), summing to 4.8 min.", "Together these used 14 vCPU-hours.", "These runs were for 3 cuts of its faces together."]}}